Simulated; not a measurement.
{"formula": "Rb4YbI6", "space_group": "R-3c", "property": "electric field gradients and quadrupole couplings", "method": {"name": "r²SCAN+rVV10", "program": "dft", "known_error": "In our tests on 74 crystals, 83 quadrupole couplings of various elements lay typically 10% from the measured ones, and within 25% four times in five, though small ones can be far off."}, "notes": ["The gradients are for atoms at rest. Vzz is the tensor's principal value of largest size. A coupling is the size of eQVzz/h, for the isotope's tabulated quadrupole moment Q (Stone, IAEA, INDC(NDS)-0833, 2021). A site's number counts its element's sites in the structure's order.", "Spin–orbit coupling is left out, which can move the gradients at and beside Yb and I. In our tests it moved some heavy elements' by next to nothing, and Bi's in Bi₂Se₃ by over half.", "The remaining notes are on the crystal's structure and ground state.", "r²SCAN binds trivalent Yb too weakly, by about 0.6 eV for each Yb atom beyond its usual error, and divalent YbCl₂ by 0.4, in our tests against measurement.", "r²SCAN puts ytterbium's filled 4f states too high, so the real gap may be much wider than r²SCAN's.", "The ground state's band edges weren't searched for again with spin–orbit coupling, so its gap with that may be too wide. The ground state's two gaps alone don't show whether spin–orbit coupling has inverted the bands.", "With spin–orbit coupling a gap in r²SCAN+rVV10 is usually too narrow, unless the bands are inverted, so it needn't be nearer the real one than the gap without."], "structure": {"cell": {"a": 13.993, "c": 17.349}, "sites": [["Rb", "6a", 0, 0, 0.25], ["Rb", "18e", 0.3817, 0, 0.25], ["Yb", "6b", 0, 0, 0], ["I", "36f", 0.0335, 0.1963, 0.396]], "relaxed_in": "r²SCAN+rVV10", "starting_structure": "a calculated one from the Materials Project"}, "values": {"sites": {"Rb1": {"Vzz_1e21_V_per_m2": -3.15, "asymmetry": 0.0, "isotope": "87Rb", "quadrupole_coupling_size_MHz": 10.2, "highest_NQR_line_MHz": 5.09}, "Rb2": {"Vzz_1e21_V_per_m2": -1.52, "asymmetry": 0.18, "isotope": "87Rb", "quadrupole_coupling_size_MHz": 4.92, "highest_NQR_line_MHz": 2.47}, "Yb": {"Vzz_1e21_V_per_m2": -0.22, "asymmetry": 0.0}, "I": {"Vzz_1e21_V_per_m2": 6.79, "asymmetry": 0.55, "Vzz_axis": "towards a neighbouring Yb", "isotope": "127I", "quadrupole_coupling_size_MHz": 113, "highest_NQR_line_MHz": 32.2}}}, "ground_state": {"method": "r²SCAN+rVV10", "program": "dft", "energy_above_hull_meV_per_atom": 0, "magnetic_order": "none"}, "notes_on_the_results": {"notes": ["By Löwdin's projections, I's p orbital along the axis of Vzz holds 1.83 electrons, and the two across it 1.88 each on average. These counts move charge from anions to cations, so they compare only between sites with like neighbours, and to about 0.03 electron. In our tests an imbalance of under 0.2 electron followed the gradient poorly."]}, "run_times": {"this_property": ["r²SCAN+rVV10 single point with electric field gradients (22 atoms, 54 k-points): 31 s on 16 vCPUs (AMD EPYC).", "r²SCAN+rVV10 single point (22 atoms, 54 k-points): 44 s on 16 vCPUs (AMD EPYC).", "Together these used 20 vCPU-minutes."]}}